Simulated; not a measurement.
{"formula": "SrAuSn3", "space_group": "Cmmm", "property": "Mössbauer parameters", "of": {"nucleus": "119Sn"}, "method": {"name": "r²SCAN", "program": "dft", "known_error": "In our tests its isomer shifts missed 27 measured ones by 0.12 mm/s on average, and its splittings were typically a quarter off, and too large for tin(II)."}, "notes": ["The parameters are for atoms at rest. Velocities are for the γ ray of 23.87 keV. The splitting has the sign of eQVzz, for the excited level's tabulated quadrupole moment Q of −132 mb (Stone, IAEA, INDC(NDS)-0833, 2021). A site's number counts its element's sites in the structure's order.", "The isomer shift is against CaSnO₃ or SnO₂, from the density at the nucleus by a straight line that is fitted to the measured shifts of 27 sites. How well it ranks similar crystals hasn't been tested.", "Spin–orbit coupling is left out, which can move the gradients at and beside Au and Sn. In our tests it moved some heavy elements' by next to nothing, and Bi's in Bi₂Se₃ by over half.", "Where the asymmetry is near 1, the signs and Vzz's axis say little.", "The remaining notes are on the crystal's structure and ground state.", "r²SCAN puts grey tin, the reference for Sn, about 0.1 eV per atom too far below white tin, the metal (against the real difference in Mehl et al., arXiv:2010.07168). So a metal's formation energy can be about 0.1 eV too high for each Sn atom, as our fit to measured intermetallics also finds, with a wide scatter. That changes its energy above the hull only where elemental Sn is a competing phase."], "values": {"sites": {"Sn1": {"isomer_shift_mm_per_s": 2.27, "quadrupole_splitting_mm_per_s": 0.57, "Vzz_1e21_V_per_m2": -6.73, "asymmetry": 0.38, "Vzz_axis": "along b (towards a neighbouring Sn)"}, "Sn2": {"isomer_shift_mm_per_s": 2.23, "quadrupole_splitting_mm_per_s": 0.54, "Vzz_1e21_V_per_m2": -5.91, "asymmetry": 0.84, "Vzz_axis": "along b (towards a neighbouring Sn)"}, "Sn3": {"isomer_shift_mm_per_s": 1.92, "quadrupole_splitting_mm_per_s": -1.09, "Vzz_1e21_V_per_m2": 12.4, "asymmetry": 0.61, "Vzz_axis": "along a"}}, "mean_isomer_shift_mm_per_s": 2.14}, "structure": {"cell": {"a": 4.706, "b": 25.361, "c": 4.723}, "sites": [["Sr", "4i", 0, 0.1679, 0], ["Au", "4j", 0, 0.3851, 0.5], ["Sn", "4i", 0, 0.4433, 0], ["Sn", "4j", 0, 0.0567, 0.5], ["Sn", "4j", 0, 0.2805, 0.5]], "relaxed_in": "r²SCAN", "starting_structure": "a calculated one from the Alexandria database"}, "ground_state": {"method": "r²SCAN", "program": "dft", "energy_above_hull_meV_per_atom": 49, "magnetic_order": "none"}, "notes_on_the_results": {"notes": ["By Löwdin's projections, Sn1's valence shell holds 1.51 s and 2.63 p electrons, of which the p orbital along the axis of Vzz holds 0.91 electrons, and the two across it 0.86 each on average; Sn2's valence shell holds 1.51 s and 2.65 p electrons, of which the p orbital along the axis of Vzz holds 0.91 electrons, and the two across it 0.87 each on average; Sn3's valence shell holds 1.34 s and 2.94 p electrons, of which the p orbital along the axis of Vzz holds 0.82 electrons, and the two across it 1.06 each on average. These counts move charge from anions to cations, so they compare only between sites with like neighbours, and to about 0.03 electron. In our tests such counts followed large changes of a gradient, but not always those of about 10%. In a few test crystals an s electron was worth about +3.6 mm/s of shift, and a p electron −0.4."]}, "run_times": {"this_property": ["r²SCAN single point with electric field gradients, 2 runs (10 atoms): 23 s (720 k-points) and 30 s (1,440 k-points) on 16 vCPUs.", "r²SCAN single point (10 atoms, 432 k-points): 17 s on 16 vCPUs (AMD EPYC).", "Together these used 19 vCPU-minutes."]}}